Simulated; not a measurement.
{"formula": "Rb2Bi2Ga2O7", "space_group": "P-3m1", "property": "orbital make-up of the electronic states", "method": {"name": "r²SCAN, with Löwdin's projections of the states", "program": "our DFT code", "known_error": "In our tests on 61 crystals, our DFT code and VASP agreed within 0.05 eV on a centre and 1 point on a share nine times in ten, but another choice of orbitals often changes a share by 10 to 60% of itself, and typically moves a centre by 0.1 eV, or by 0.3 for an early metal's d and 0.7 for a metal's p."}, "notes": ["Our DFT code projects the states on free atoms' orbitals, made orthogonal by Löwdin's method, and our own script averages over energy, so counts and shares are approximate.", "A shell's centre is the mean energy of the middle 80% of its filled states, over all its element's atoms, and its marks are the means around their 10% and 90% points. Its count includes its share of the bonds, so a formally empty shell has one too.", "What a shell has below the lowest energy that is counted, as in the 2s bands of N, O and F, is left out, so its count can be short.", "Energies are from the valence-band top, and states are counted down to −12 eV, or −17 for Rb 4p, Bi 6s and Ga 4s. A shell may have gaps between its marks, so its centre is a mean and needn't be a level. Weight in a distant band can pull a mark far out, and the centre too.", "The shares of the highest filled and the lowest empty state are means over any states that are degenerate with them. Those within 0.3 eV can differ, since a flatter band nearby can outweigh that state.", "The rest of the states lies in shells that aren't named, such as most elements' outer s, or in no orbital, as between the atoms. Most metals' empty p shells aren't projected on, so their neighbours' counts and shares take in part of that weight.", "These states are calculated without spin–orbit coupling, which would split Bi 6p and Rb 4p."], "structure": {"cell": {"a": 5.867, "c": 8.541}, "sites": [["Rb", "2d", "1/3", "2/3", 0.4126], ["Bi", "2d", "1/3", "2/3", 0.851], ["Ga", "2c", 0, 0, 0.212], ["O", "1a", 0, 0, 0], ["O", "6i", 0.1692, 0.8308, 0.7102]], "relaxed_in": "r²SCAN", "starting_structure": "a calculated one, made by putting other elements into a structure from the Materials Project or the Crystallography Open Database and relaxing it with the learned potential PET-OMat"}, "values": {"filled_shells": {"Rb 4p": {"electrons_per_atom": 6.0, "centre_eV": -8.6, "lower_mark_eV": -8.8, "upper_mark_eV": -8.3}, "Bi 6s": {"electrons_per_atom": 1.5, "centre_eV": -7.79, "lower_mark_eV": -9.0, "upper_mark_eV": -1.6}, "Bi 6p": {"electrons_per_atom": 1.6, "centre_eV": -2.4, "lower_mark_eV": -4.4, "upper_mark_eV": -0.4}, "Ga 4s": {"electrons_per_atom": 0.5, "centre_eV": -4.87, "lower_mark_eV": -7.9, "upper_mark_eV": -3.6}, "Ga 4p": {"electrons_per_atom": 0.8, "centre_eV": -2.65, "lower_mark_eV": -6.4, "upper_mark_eV": -1.3}, "O 2p": {"electrons_per_atom": 5.0, "centre_eV": -1.37, "lower_mark_eV": -4.1, "upper_mark_eV": -0.1}}, "shares_within_0.3_eV_of_the_valence_band_top_percent": {"O 2p": 91, "Bi 6p": 3, "Bi 6s": 2, "the rest": 3}, "shares_within_0.3_eV_of_the_conduction_band_bottom_percent": {"Bi 6p": 58, "O 2p": 23, "Ga 4s": 3, "Ga 4p": 1, "the rest": 14}, "shares_of_the_highest_filled_state_percent": {"O 2p": 99, "the rest": 1}, "shares_of_the_lowest_empty_state_percent": {"Bi 6p": 61, "O 2p": 21, "Ga 4s": 3, "the rest": 14}}, "ground_state": {"method": "r²SCAN", "program": "our DFT code", "energy_above_hull_meV_per_atom": 1, "magnetic_order": "none"}, "notes_on_the_results": {"notes": ["The highest energy at which Rb 4p holds most of the states is −8.30 eV, with no empty range between that and the next filled states.", "The remaining notes are on the crystal's structure and ground state.", "Without spin–orbit coupling, a wide gap in r²SCAN of an oxide of Bi is typically within about 10% of the measured edge of absorption."]}, "run_times": {"this_property": ["Our DFT code, r²SCAN single point with density of states (13 atoms, 75 k-points, 847-point k-mesh for the density of states): 20 s on 16 vCPUs (Intel Xeon)."]}}